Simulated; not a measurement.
{"formula": "Eu2Rh5B4", "space_group": "Fmmm", "property": "plasma frequency and Fermi velocity", "method": {"name": "r²SCAN", "program": "The DFT code and BoltzTraP2 26.3.1", "known_error": "In our tests on 28 metals, its plasma frequencies missed the measured ones by 13% in the median and were mostly too high, most of all in the magnets Fe and FeSn, at 1.7 and 2.6 times the measured."}, "notes": ["BoltzTraP2 interpolated the bands from 1555 irreducible k-points. The sums over the Fermi surface are at 300 K, without spin–orbit coupling. The plasma frequency is Drude's, unscreened. All electrons are taken to have one mean free path λ, which isn't calculated. Correlations that make electrons heavier are left out.", "These are the figures of the magnetic order that is given, and can change much with that order.", "The remaining notes are on the crystal's structure and ground state.", "r²SCAN puts Eu's filled 4f levels too high, which narrows the gap of a compound of divalent Eu or closes it, and its volume can be 5% too small. It also binds trivalent Eu too weakly, by about 0.6 eV for each Eu atom beyond its usual error, in our test against measurement.", "r²SCAN can choose the wrong magnetic order in a metal."], "structure": {"cell": {"a": 5.496, "b": 9.929, "c": 11.241}, "sites": [["Eu", "8i", 0, 0, 0.3575], ["Rh", "4a", 0, 0, 0], ["Rh", "8e", 0.25, 0.25, 0], ["Rh", "8f", 0.25, 0.25, 0.25], ["B", "16m", 0, 0.1618, 0.1296]], "relaxed_in": "r²SCAN", "starting_structure": "a measured one from the Crystallography Open Database"}, "values": {"plasma_frequency_eV": 2.52, "rms_fermi_velocity_1e5_m_per_s": 2.81, "resistivity_times_mean_free_path_1e-16_ohm_m2": 26.8, "lowest_plasma_frequency_eV": 2.34, "highest_plasma_frequency_eV": 2.75, "resistivity_times_mean_free_path_along_best_axis_1e-16_ohm_m2": 24.7, "resistivity_times_mean_free_path_along_worst_axis_1e-16_ohm_m2": 29.0, "spin_polarisation_of_current_percent": -10}, "ground_state": {"method": "r²SCAN", "program": "dft", "energy_above_hull_meV_per_atom": 0, "magnetic_order": "ferromagnetic"}, "notes_on_the_results": {"notes": ["The plasma frequency is 2.75 eV along a, 2.47 along c and 2.34 along b, with a root mean square of 2.52.", "The resistivity times λ is 24.7 × 10⁻¹⁶ Ω m² along a, 27.0 along c and 29.0 along b, with a harmonic mean of 26.8.", "The mean plasma frequency is 1.69 eV for the majority spin and 1.87 eV for the minority spin, which add in squares. In these sums the two spins have 0.37 and 0.06 states per eV and atom, with root-mean-square velocities of 2.04 and 5.40 × 10⁵ m/s. With one relaxation time, the current's spin polarisation is 10%, in favour of the minority spin."]}, "run_times": {"this_property": ["r²SCAN single point with band energies, 11 runs (11 atoms, 640 k-points, spin-polarised): from 22 s (bands at 99 k-points) to 46 s (bands at 320 k-points) on 16 vCPUs (AMD EPYC), summing to 6.5 min.", "BoltzTraP2, band interpolation and Boltzmann transport, 4 runs (11 atoms): from 17 s (22 bands, 636 irreducible k-points) to 33 s (22 bands, 1,555 irreducible k-points) on 4 vCPUs (AMD EPYC), summing to 94 s.", "Together these used 1.8 vCPU-hours."]}}